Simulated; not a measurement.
{"formula": "Cu2HfSn", "space_group": "P6_3/mmc", "property": "orbital make-up of the electronic states", "method": {"name": "r²SCAN, with Löwdin's projections of the states", "program": "our DFT code", "known_error": "In our tests on 61 crystals, our DFT code and VASP agreed within 0.05 eV on a centre and 1 point on a share nine times in ten, but another choice of orbitals often changes a share by 10 to 60% of itself, and typically moves a centre by 0.1 eV, or by 0.3 for an early metal's d and 0.7 for a metal's p."}, "notes": ["Our DFT code projects the states on free atoms' orbitals, made orthogonal by Löwdin's method, and our own script averages over energy, so counts and shares are approximate.", "A shell's centre is the mean energy of the middle 80% of its filled states, over all its element's atoms, and its marks are the means around their 10% and 90% points. Its count includes its share of the bonds, so a formally empty shell has one too.", "Energies are from the Fermi level, and states are counted down to −12 eV, or −17 for Hf 5d, Sn 5s and Sn 5p. A shell may have gaps between its marks, so its centre is a mean and needn't be a level. Weight in a distant band can pull a mark far out, and the centre too.", "Densities of states are of both spins, and are converged to about 5%, except beside narrow peaks and in dips. Those at the Fermi level are averaged over about 0.1 eV, so beside a steep edge they take in its tail.", "The rest of the states lies in shells that aren't named, such as most elements' outer s, or in no orbital, as between the atoms. Most metals' empty p shells aren't projected on, so their neighbours' counts and shares take in part of that weight.", "These states are calculated without spin–orbit coupling, which would split Hf 5d and Sn 5p."], "structure": {"cell": {"a": 4.273, "c": 8.384}, "sites": [["Cu", "4f", "1/3", "2/3", 0.6032], ["Hf", "2c", "1/3", "2/3", 0.25], ["Sn", "2a", 0, 0, 0]], "relaxed_in": "r²SCAN", "starting_structure": "a calculated one from the Alexandria database"}, "values": {"filled_shells": {"Cu 3d": {"electrons_per_atom": 9.7, "centre_eV": -4.29, "lower_mark_eV": -5.2, "upper_mark_eV": -3.2}, "Hf 5d": {"electrons_per_atom": 3.2, "centre_eV": -3.12, "lower_mark_eV": -6.8, "upper_mark_eV": -0.9}, "Sn 5s": {"electrons_per_atom": 1.3, "centre_eV": -8.96, "lower_mark_eV": -10.7, "upper_mark_eV": -4.0}, "Sn 5p": {"electrons_per_atom": 3.4, "centre_eV": -4.04, "lower_mark_eV": -7.0, "upper_mark_eV": -1.4}}, "states_at_the_fermi_level_per_eV_per_atom": 0.2, "mean_states_per_eV_per_atom_in_ranges_from_the_fermi_level": {"−1.5 to 0 eV": 0.26, "−0.3 to 0 eV": 0.14, "0 to 0.3 eV": 0.3, "0 to 1.5 eV": 0.63}, "shares_at_the_fermi_level_percent": {"Hf 5d": 53, "Cu 3d": 12, "Sn 5p": 12, "Sn 5s": 3, "the rest": 20}, "states_at_the_fermi_level_per_eV_per_atom_of_its_element": {"Cu 3d": 0.049, "Hf 5d": 0.43, "Sn 5s": 0.021, "Sn 5p": 0.097}}, "ground_state": {"method": "r²SCAN", "program": "our DFT code", "energy_above_hull_meV_per_atom": 0, "magnetic_order": "none"}, "notes_on_the_results": {"notes": ["Within 1.5 eV of the Fermi level the density of states, per eV and atom and averaged over about 0.1 eV, is highest (1.09) at +1.00 eV. It stays above half of that from +0.43 to +1.38 eV. Within 1.5 eV of the Fermi level it is lowest (0.12) at −0.25 eV."]}, "run_times": {"this_property": ["Our DFT code, r²SCAN single point with density of states (8 atoms, 500 k-points, 2,592-point k-mesh for the density of states): 36 s on 4 vCPUs (AMD EPYC)."]}}